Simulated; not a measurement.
{"material": "amorphous Hf₇₄Al₁₇Sc₉ oxynitride with 17% N", "family": "amorphous high-κ oxides", "design": {"base": "Hf", "second": "Al", "second_percent": 17, "third": "Sc", "third_percent": 9, "fourth": null, "fourth_percent": 0, "nitrogen": 17}, "nominal_atomic_percent": {"Al": 6.24, "Hf": 27.17, "N": 10.76, "O": 52.52, "Sc": 3.3}, "method": "One cell of this glass, which learned potentials quenched from the melt and DFT then relaxed. One cell's values scatter about the glass's. Springs kept the hot anions from pairing. So fast a quench leaves more disorder than a real glass has, and the composition may really crystallise or unmix. VASP then calculated the cells in r²SCAN+rVV10 at one k-point, without spin. A cell counts as relaxed if no force is over 0.15 eV/Å. A learned potential proposes how the ions follow a strain or a field, and directions in which it slides are pinned. That can leave one cell's modulus a fifth too high. The moduli are Voigt's averages, an upper bound. Neighbours are counted within 1.32 times the cation's usual distance to its three nearest anions, and their means are over the cations. The mean bond length averages each kind of bond's median. The formation energy is from the elements' crystals and molecules, whose runs had their own cutoff and k-meshes, with no correction. The electrons' responses are plain r²SCAN's. The spectrum is of independent electrons on a finer mesh, with the empty bands raised by HSE06's shift. Tauc's line is fitted where α is 30,000 to 200,000 per cm, and no gap is given where it ends well below the cells' lowest transitions. The index is at 633 nm, from ε∞ in a finite field, with that spectrum's dispersion.", "check_against_measurements": {"summary": "Against measurements on dense films and bulk glasses of oxides and oxynitrides, this method's mean error, and its root-mean-square error in a change, were: density 1% low and 5% (45 cases); Young's modulus 18% low and 21% (29 cases); index 1% high and 3% (34 cases); dielectric constant κ 3% low and 37% (76 cases); Tauc gap 13% low and 23% (31 cases, and 1 with no value). Over amorphous materials of all sorts, they were 1% high and 2% for 50 bond lengths, and 1% high and 13% for 53 coordination numbers. No formation energy or thermal conductivity was compared.", "properties": {"density": {"bar": "met", "least_change_taken_as_resolved": "12%"}, "Young's modulus": {"bar": "missed, with an error in a change of 21% (23% among films), against a bar of 11% and 64% for predicting no change", "least_change_taken_as_resolved": "26%"}, "refractive index": {"bar": "missed, with an error in a change of 4.1% among films, against a bar of 3.5% and 19% for predicting no change", "least_change_taken_as_resolved": "7%"}, "dielectric constant κ": {"bar": "missed, with an error in a change of 37% (45% among films), against a bar of 15% and 90% for predicting no change", "least_change_taken_as_resolved": "57%"}, "Tauc gap": {"bar": "missed, with an error in a change of 23%, against a bar of 9% and 39% for predicting no change", "least_change_taken_as_resolved": "26%"}, "mean bond length": {"bar": "missed, with an error in a change of 2.7% among films, against a bar of 2% and 22% for predicting no change", "least_change_taken_as_resolved": "4%"}, "mean coordination number": {"bar": "missed, with an error in a change of 13% (15% among films), against a bar of 10% and 69% for predicting no change", "least_change_taken_as_resolved": "17%"}}}, "atoms_in_the_cell": {"Al": 6, "Hf": 27, "N": 11, "O": 51, "Sc": 3}, "density_g_per_cm3": 8.854, "youngs_modulus_gpa": 150.785, "mean_coordination": 6.194, "mean_bond_length_angstrom": 2.095, "formation_energy_ev_per_atom": -3.273, "bulk_modulus_gpa": 152.665, "shear_modulus_gpa": 56.457, "failures": [], "structure_from_the_learned_potential": {"cubic_cell_side_angstrom": 10.479, "positions_angstrom": {"Al": [[0.973, 9.06, 5.089], [3.165, 5.585, 0.96], [4.859, 9.49, 3.678], [5.256, 8.324, 0.731], [4.322, 6.571, 9.155], [5.087, 3.778, 0.102]], "Hf": [[9.369, 4.008, 7.188], [10.387, 5.95, 9.914], [10.094, 0.795, 6.235], [8.702, 5.492, 4.467], [8.031, 8.97, 4.519], [6.834, 0.591, 1.613], [0.906, 3.374, 4.493], [2.137, 2.435, 7.783], [4.684, 2.814, 2.674], [5.679, 6.116, 2.94], [8.339, 7.682, 1.718], [7.181, 6.196, 9.536], [4.741, 0.14, 6.393], [5.832, 7.289, 6.446], [9.265, 7.308, 7.12], [7.332, 9.425, 9.209], [7.511, 2.412, 4.857], [0.061, 9.18, 9.875], [1.105, 6.446, 3.92], [1.262, 3.015, 0.916], [9.718, 0.838, 2.655], [1.755, 5.674, 6.868], [3.246, 0.624, 10.46], [2.361, 0.95, 3.309], [6.247, 1.965, 8.42], [9.376, 1.542, 9.466], [2.399, 8.777, 7.754]], "N": [[9.579, 2.705, 5.332], [3.11, 2.123, 1.485], [8.823, 5.664, 8.424], [8.077, 2.02, 2.761], [0.806, 2.267, 2.769], [2.205, 4.988, 4.982], [2.046, 9.519, 9.619], [10.183, 5.715, 6.01], [4.538, 4.698, 1.896], [9.279, 10.168, 8.499], [8.513, 9.685, 2.681]], "O": [[7.713, 4.269, 5.843], [0.758, 4.519, 8.253], [2.95, 6.804, 8.094], [4.906, 10.144, 0.371], [4.333, 8.69, 7.009], [10.444, 2.132, 7.819], [9.711, 8.849, 5.695], [1.244, 9.966, 6.644], [6.077, 2.549, 1.212], [6.077, 0.018, 8.005], [8.612, 7.9, 9.999], [4.625, 2.381, 9.491], [7.395, 4.987, 2.96], [5.066, 6.108, 4.956], [2.497, 10.19, 1.757], [5.413, 0.58, 3.02], [8.838, 5.694, 0.718], [3.641, 7.276, 0.321], [5.674, 7.868, 9.478], [3.553, 10.247, 4.66], [7.416, 8.102, 7.632], [10.366, 4.809, 3.403], [7.743, 7.013, 5.558], [2.339, 6.308, 2.391], [5.734, 3.384, 4.279], [3.223, 3.995, 7.185], [5.802, 1.946, 6.417], [6.989, 9.156, 0.834], [4.575, 8.22, 2.505], [8.086, 2.717, 8.221], [5.962, 9.217, 5.101], [1.621, 1.939, 9.732], [10.085, 0.358, 0.637], [8.165, 0.485, 5.37], [6.983, 7.675, 3.259], [1.518, 1.999, 5.952], [3.37, 0.765, 7.72], [5.663, 5.977, 7.95], [7.412, 0.997, 10.038], [3.237, 2.615, 4.171], [1.438, 8.428, 3.501], [0.343, 7.644, 0.758], [6.73, 4.305, 10.092], [4.001, 4.995, 9.9], [9.475, 7.184, 3.46], [9.688, 3.081, 0.365], [6.432, 6.736, 1.047], [0.415, 7.529, 8.441], [1.488, 4.942, 0.416], [1.68, 7.561, 5.883], [0.497, 0.2, 4.283]], "Sc": [[2.231, 8.212, 1.612], [4.117, 4.152, 5.372], [7.968, 3.799, 1.347]]}}, "structure_relaxed_by_dft": {"cubic_cell_side_angstrom": 10.451, "positions_angstrom": {"Al": [[0.989, 9.058, 5.081], [3.174, 5.596, 0.98], [4.822, 9.481, 3.694], [5.276, 8.275, 0.743], [4.305, 6.563, 9.123], [5.017, 3.74, 0.155]], "Hf": [[9.327, 4.032, 7.081], [10.331, 5.844, 9.842], [10.05, 0.774, 6.249], [8.619, 5.664, 4.328], [7.992, 8.961, 4.546], [6.82, 0.562, 1.579], [0.969, 3.348, 4.458], [2.117, 2.437, 7.814], [4.68, 2.782, 2.71], [5.646, 6.107, 2.929], [8.425, 7.674, 1.649], [7.122, 6.127, 9.504], [4.654, 0.237, 6.454], [5.797, 7.303, 6.424], [9.206, 7.332, 7.138], [7.192, 9.437, 9.164], [7.671, 2.472, 4.634], [10.431, 9.117, 9.782], [1.155, 6.456, 3.951], [1.281, 3.008, 0.901], [9.744, 0.753, 2.595], [1.737, 5.694, 6.88], [3.261, 0.603, 10.392], [2.384, 0.908, 3.273], [6.174, 2.133, 8.441], [9.329, 1.553, 9.391], [2.415, 8.819, 7.78]], "N": [[9.645, 2.67, 5.324], [3.116, 2.095, 1.482], [8.758, 5.654, 8.38], [8.138, 1.988, 2.631], [0.797, 2.212, 2.722], [2.24, 4.964, 5.014], [1.995, 9.401, 9.71], [10.139, 5.782, 5.989], [4.541, 4.66, 1.902], [9.24, 10.161, 8.395], [8.401, 9.652, 2.704]], "O": [[7.776, 4.301, 5.702], [0.718, 4.52, 8.263], [2.949, 6.838, 8.081], [4.98, 10.091, 0.246], [4.35, 8.716, 7.029], [10.429, 2.159, 7.787], [9.678, 8.896, 5.693], [1.235, 9.956, 6.644], [6.058, 2.532, 1.227], [6.139, 0.192, 7.867], [8.54, 7.902, 9.88], [4.497, 2.343, 9.539], [7.349, 4.772, 2.96], [5.106, 6.037, 4.948], [2.69, 10.095, 1.767], [5.372, 0.561, 2.965], [8.764, 5.652, 0.676], [3.663, 7.285, 0.359], [5.671, 7.828, 9.45], [3.545, 10.244, 4.691], [7.33, 8.181, 7.573], [10.362, 4.805, 3.446], [7.739, 7.036, 5.62], [2.365, 6.34, 2.385], [5.736, 3.178, 4.362], [3.142, 4.051, 7.273], [5.206, 2.214, 6.667], [7.002, 9.09, 0.84], [4.798, 8.146, 2.562], [8.055, 2.696, 8.088], [5.943, 9.158, 5.061], [1.571, 1.864, 9.734], [10.002, 0.298, 0.599], [8.069, 0.557, 5.32], [7.254, 7.315, 3.326], [1.597, 1.995, 5.979], [3.267, 0.582, 7.892], [5.638, 5.956, 7.912], [7.377, 1.027, 10.001], [3.192, 2.613, 4.149], [1.515, 8.465, 3.488], [0.176, 7.634, 0.801], [6.649, 4.17, 9.943], [4.014, 5.01, 9.899], [9.636, 7.237, 3.418], [9.695, 3.117, 0.282], [6.444, 6.686, 1.035], [0.414, 7.457, 8.44], [1.514, 4.951, 0.425], [1.705, 7.575, 5.865], [0.509, 0.203, 4.276]], "Sc": [[2.106, 8.205, 1.524], [4.159, 4.031, 5.501], [7.924, 3.749, 1.297]]}}, "run_times": ["melt and quench on the learned potential PET-MAD-S 1.6 (with VASP's single points, to correct its pressure), 6 runs (98 to 103 atoms): 7,075 to 11,044 s each on 4 vCPUs (AMD EPYC).", "r²SCAN+rVV10 relaxation in VASP, 6 runs (98 to 103 atoms): 369 to 1,730 s each on 16 vCPUs (AMD EPYC, Intel Xeon).", "r²SCAN response to a field in VASP, 4 runs (101 to 103 atoms): 1,512 to 2,001 s each on 16 vCPUs (AMD EPYC).", "r²SCAN+rVV10 force constants in VASP, 4 runs (101 to 103 atoms): 668 to 852 s each on 16 vCPUs (AMD EPYC).", "r²SCAN+rVV10 elastic constants in VASP, 6 runs (98 to 103 atoms): 1,024 to 1,846 s each on 16 vCPUs (AMD EPYC).", "HSE06 levels in VASP, 4 runs (101 to 103 atoms): 234 to 420 s each on 16 vCPUs (AMD EPYC).", "r²SCAN optical spectrum in VASP, 4 runs (101 to 103 atoms): 751 to 1,111 s each on 16 vCPUs (AMD EPYC)."]}